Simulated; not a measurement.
{"formula": "K2TeI6", "space_group": "P2_1/c", "property": "point defect", "of": {"defect": "O on I's site", "site": ["I", "4e", 0.1636, 0.0047, 0.2533]}, "method": {"name": "r²SCAN+rVV10 supercell at one k-point, searched from several starting structures in PBEsol, corrected for its size, and set against HSE06's band edges", "program": "VASP 6.6.1, with our DFT code for the band edges and the permittivity, and pydefect 0.10.1 for the correction", "known_error": "Twenty-four acceptors' levels were 0.26 eV from measured ones on average, and mostly too deep; formation energies were 0.5 eV off for Schottky and Frenkel pairs, nearly all in halides, and a like calculation of neutral oxygen vacancies was 0.8 eV off."}, "notes": ["Charges from +3 to −1 were calculated, in a supercell of 54 atoms whose images lie 11.4 Å apart. There, at one mean-value k-point, away from Γ, VASP relaxed 18 defect structures with PBEsol, and then, with r²SCAN+rVV10, the best at each charge that the defect held. A relaxation stops, often at its first step in the second functional, once it is predicted to gain under 4 meV more in the first or 8 meV in the second, and that gain is counted. One that runs out of steps may have up to 50 meV left. The size correction (after Kumagai and Oba) uses a static permittivity of 8.2 to 8.8 by axis. Of three sites it is on the one that is lowest at a charge of −1, by 0.06 and 0.07 eV in PBEsol. Its other charges were started only there, and on another site its levels may differ.", "Only the nearest neighbours are listed, so longer bonds may be left out.", "The remaining notes are on the crystal's structure and ground state.", "The gap of a halide in r²SCAN+rVV10 is typically 25 to 35% too narrow, by our tests.", "With spin–orbit coupling a gap in r²SCAN+rVV10 is usually too narrow, so it needn't be nearer the real one than the gap without."], "caution": "Some of these results are doubtful; see the notes after them.", "values": {"stable_charges": null, "transition_levels": null, "formation_energy_with_fermi_level_at_valence_band_top_eV": null, "formation_energy_with_fermi_level_in_mid_gap_eV": null}, "structure": {"cell": {"a": 7.889, "b": 8.269, "c": 13.759, "beta": 124.45}, "sites": [["K", "4e", 0.2818, 0.0854, 0.7532], ["Te", "2a", 0, 0, 0], ["I", "4e", 0.1636, 0.0047, 0.2533], ["I", "4e", 0.2307, 0.6976, 0.0382], ["I", "4e", 0.3529, 0.1968, 0.0466]], "relaxed_in": "r²SCAN+rVV10", "starting_structure": "a calculated one from the Materials Project"}, "ground_state": {"method": "r²SCAN+rVV10", "program": "our DFT code", "energy_above_hull_meV_per_atom": 0, "magnetic_order": "none"}, "notes_on_the_results": {"notes": ["The band edges are HSE06's, by our DFT code, 2.2 eV apart. Aligned by the mean electrostatic potential, HSE06's valence-band top lies 0.21 eV below r²SCAN+rVV10's, and its conduction-band bottom 0.15 eV above r²SCAN+rVV10's, whose gap is 1.81 eV with the supercell's settings. These values leave out spin–orbit coupling, which narrows the ground state's gap by 0.24 eV. Unless it is said below, a deep level stays put while those edges move, so its depth changes by that edge's shift.", "The defect's levels aren't settled, since at a charge of +3 and +1 the whole cell rearranged. Started from the same rearrangement, the perfect supercell gains nothing that matters in PBEsol, so the rearrangement is the defect's own, and reaches too far for this cell.", "The study goes on without counting those runs of the defect, so none of the numbers below is settled. That leaves no calculated state at a charge of +3, though one there may be stable. It may lie far lower, so any formation energy below may be far too high, and any charge beyond those that were calculated is a guess. As the Fermi level rises through the gap, the defect's charge goes from 0 to −1. (0/−1) lies 0.93 eV above the valence-band top and 1.24 eV below the conduction-band bottom: its hole traps itself on a pair of I that were 4.06 Å apart. That comes from the closed shell's own orbital, counted from the band edge, which avoids the self-interaction that spreads such a carrier. This level moves with that edge, so HSE06's shift is no part of its depth. A missing state could only deepen the acceptor level.", "At a charge of −1, it has 1 Te at 1.84 Å and 2 K at 2.70 to 2.78 Å, where I had 1 Te at 2.95 Å and 2 K at 3.52 to 3.54 Å, and lies 0.8 Å off the site, and one K atom has moved 1.0 Å towards the defect's site. At a charge of 0 the defect has the trapped hole. It is shared by two I, which close from 4.06 to 3.39 Å and hold 53% and 29% of its orbital.", "Formation energy, not settled: 0.96 eV with the Fermi level in mid-gap (1.12 eV at the valence-band top and −0.12 eV at the conduction-band bottom), with chemical potentials, counted from the elements at 0 K, of −1.68 eV for O and −0.24 eV for I, in equilibrium with elemental Te, solid KI from the Materials Project and solid TeO₂ from the Materials Project. By these energies the crystal can't form from I₂ at 1000 K and 1 bar (−1.06 eV for I), so the growth that needs the least of that gas is taken, whether or not it is the best. Where the energy is below zero, the defect would form until it had moved the Fermi level.", "At a charge of 0 the defect can capture an electron from the conduction-band bottom, which frees 1.24 eV. Its luminescence isn't settled, since its levels aren't, so these numbers are only for information. The atoms then move, by 11.1 amu^½ Å in mass-weighted distance, and give 0.64 eV to phonons, so the emission peaks at 0.60 eV. Of that relaxation, 0.14 eV is the correction for the cell's size, mostly for the ions' polarisation beyond it. The motion and its forces are only those within the cell. By the forces that set off that motion, the phonons' mean energy is 15 meV, and so the Huang–Rhys factor is 43. That makes the band 0.23 eV wide at half its height in the cold, and 0.43 eV at 300 K. The two states' parabolas cross 0.14 eV up, which is the classical barrier to capture without light. Any error in HSE06's gap passes into these energies.", "At a charge of +3 and +1 at least one starting structure didn't settle, or rearranged the whole cell, and is left out.", "These further numbers aren't settled. States at a charge of +3 and +1 aren't counted, since the whole cell rearranged. If they are counted, then by r²SCAN+rVV10's own states, at +3, +2, +1, 0 and −1, without the trapped one, (+1/0) lies 0.43 eV above the valence-band top, and the uncounted state at a charge of +3 misses being stable by 1.43 eV.", "The remaining notes are on the crystal's structure and ground state.", "Only estimates put some other structures of this formula higher, so one may still be lower. They rest partly on a stored DFT result in our DFT code's r²SCAN, shifted by a fit to the scale of our DFT code's r²SCAN+rVV10, and partly on a structure that a learned potential relaxed, and DFT didn't.", "The ground state's band edges weren't searched for again with spin–orbit coupling, so its gap with that may be too wide."]}, "run_times": {"this_property": ["Our DFT code, r²SCAN single point (18 atoms, 18 k-points): 20 s on 4 vCPUs (AMD EPYC).", "Our DFT code, r²SCAN single point (18 atoms, 60 k-points): 16 s on 16 vCPUs (AMD EPYC).", "Our DFT code, r²SCAN single point with band energies, 6 runs (18 atoms): from 9 s (36 k-points, bands at 4 k-points) to 25 s (18 k-points, bands at 56 k-points) on 16 vCPUs (AMD EPYC), summing to 86 s.", "Our DFT code, HSE06 single point with band energies (18 atoms, 18 k-points, bands at 4 k-points): 3.4 min on 32 vCPUs (AMD EPYC).", "Our DFT code, r²SCAN DFPT Γ-point phonons, permittivity and Born charges with their ground state (18 atoms, 24 k-points, further k-points of its own for the field's response): 3.5 min on 16 vCPUs (Intel Xeon).", "pydefect, finite-size charge corrections, 21 runs: 2 to 4 s each on 4 vCPUs, summing to 55 s.", "Its runs, timed or not, include those on the perfect crystal, and any on an element, but not those behind its hull of competing phases."]}}